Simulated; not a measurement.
{"formula": "Sr3Pa2ZrN6", "space_group": "C2/m", "property": "band gap", "method": {"name": "HSE06, without phonons or spin–orbit coupling", "program": "dft", "known_error": "In our tests HSE06 closed several narrow gaps, of up to 0.3 eV, and an optical one of 0.75 eV. A zero can also be false where the real crystal has a lower symmetry."}, "notes": ["The calculation keeps the crystal's symmetry, so it could miss a gap that needs orbitals or charges to order, or atoms to pair.", "The remaining notes are on the crystal's structure and ground state.", "Few compounds of Pa have been made, so a missing competing phase is likelier than usual.", "DFT can miss strong correlation in the 5f bands of protactinium, so the real states at the Fermi level may be quite different."], "values": {"band_gap_eV": 0.0, "band_gap_with_spin_orbit_eV": null}, "structure": {"cell": {"a": 6.098, "b": 10.561, "c": 6.292, "beta": 108.8}, "sites": [["Sr", "2a", 0, 0, 0], ["Sr", "4g", 0, 0.3364, 0], ["Pa", "4h", 0, 0.1669, 0.5], ["Zr", "2d", 0, 0.5, 0.5], ["N", "4i", 0.234, 0, 0.6975], ["N", "8j", 0.2313, 0.3343, 0.6971]], "relaxed_in": "r²SCAN", "starting_structure": "a calculated one from the Alexandria database"}, "ground_state": {"method": "r²SCAN", "program": "dft", "energy_above_hull_meV_per_atom": 34, "band_gap_eV": 0.0, "band_gap_with_spin_orbit_eV": 0.0, "magnetic_order": "none"}, "notes_on_the_results": {"notes": ["HSE06 with spin–orbit coupling wasn't run, since so plain a metal would have no gap with it either."]}, "run_times": {"this_property": ["HSE06 single point with band energies (12 atoms, 84 k-points, bands at 10 k-points): 3.4 min on 16 vCPUs (Intel Xeon).", "HSE06 single point (12 atoms, 84 k-points): 41 s on 16 vCPUs (AMD EPYC).", "Together these used 65 vCPU-minutes."]}}